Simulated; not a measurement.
{"formula": "SrGaF5", "space_group": "C2/c", "property": "relaxed structure and formation energy", "method": {"name": "r²SCAN", "program": "dft", "known_error": "On oxides and halides in our tests, it missed measured formation enthalpies by 0.07 eV per atom and volumes by 1% on average. Its competing phases and elements may have used any of our builds. Put on one zero, their energies agreed within 0.13 meV per atom in nine of ten, but about one magnetic run in fifty ended in another state."}, "notes": ["A learned potential took the relaxation's first steps, and DFT finished it. No distortion of lower symmetry was looked for, except any that an order of spins or orbitals brings, so the crystal may be unstable against one.", "The hull is built from a list of measured and predicted phases of these elements, in the same method. Most of those were relaxed by a learned potential and then loosely by DFT, which in a few left the potential's cell as it was.", "A label such as F1 counts that element's sites, in the structure's order.", "The formation energy is relative to fcc Sr (ferromagnetic in r²SCAN, unlike the real metal; the moments lower that metal by about 8 meV per Sr atom), α-Ga and F₂ molecules.", "The gap of a halide in r²SCAN is typically 25 to 35% too narrow, by our tests."], "caution": "Some of these results are doubtful; see the notes after them.", "values": {"formation_energy_eV_per_atom": -3.478, "energy_above_hull_meV_per_atom": 34, "cohesive_energy_eV_per_atom": 4.77, "band_gap_eV": 6.88, "gap_is_direct": true, "least_direct_gap_eV": 6.88, "density_g_per_cm3": 3.86, "volume_Å3_per_atom": 15.51, "magnetic_order": "none", "dimensions_of_bonding": 3, "is_polar": false, "nearest_neighbours_Å": {"Ga–F": 1.83, "Sr–F": 2.38}, "neighbours": {"Sr": "7 F at 2.38 to 2.60 Å [distorted SrF₇ pentagonal bipyramid]", "Ga": "6 F (2 at 1.83, 2 at 1.90 and 2 at 1.99 Å) [GaF₆ octahedron, angles 86 to 94°]", "F1": "2 Ga at 1.99 Å (156° apart) and 1 Sr at 2.60 Å", "F2": "1 Ga at 1.90 Å and 2 Sr at 2.44 and 2.48 Å", "F3": "1 Ga at 1.83 Å and 1 Sr at 2.38 Å"}, "shortest_distances_of_other_pairs_Å": {"Sr–Ga": 3.59, "Ga–Ga": 3.89, "Sr–Sr": 3.94}, "lowest_mixture_of_other_formulas": [{"formula": "Sr5Ga2F16", "space_group": "Ccce", "share_of_atoms": 0.657, "formation_energy_eV_per_atom": -3.792, "structure_is_by_analogy": true}, {"formula": "GaF3", "space_group": "R-3c", "share_of_atoms": 0.343, "formation_energy_eV_per_atom": -2.903, "structure_is_from": "the Materials Project"}], "energy_above_that_mixture_meV_per_atom": 9}, "structure": {"cell": {"a": 9.259, "b": 6.655, "c": 7.779, "beta": 114.99}, "sites": [["Sr", "4e", 0, 0.4532, 0.25], ["Ga", "4a", 0, 0, 0], ["F", "4e", 0, 0.0619, 0.25], ["F", "8f", 0.0122, 0.2818, 0.9731], ["F", "8f", 0.2177, 0.0185, 0.6116]], "relaxed_in": "r²SCAN", "before_relaxation": {"source": "a calculated one from the Open Quantum Materials Database", "space_group": "C2/c", "cell": {"a": 9.072, "b": 6.536, "c": 7.67, "beta": 114.5}, "sites": [["Sr", "4e", 0, 0.4501, 0.25], ["Ga", "4a", 0, 0, 0], ["F", "4e", 0, 0.0639, 0.25], ["F", "8f", 0.014, 0.2865, 0.971], ["F", "8f", 0.2214, 0.0192, 0.6116]]}}, "notes_on_the_results": {"notes": ["Through its 7 F, Sr shares edges with 2 Sr and 2 Ga, and corners with 4 Ga. Through its 6 F, Ga shares edges with 2 Sr, and corners with 4 Sr and 2 Ga (Ga–F–Ga 156°).", "The crystal lies 34 meV per atom above another structure of this formula, one built by analogy with a form of SrAlF₅, in space group P2_1/c. That structure has a formation energy of −3.512 eV per atom and 13.3 Å³ per atom, and is listed with 56 atoms in its primitive cell. On its own mesh of k-points, that structure's gap is 7.0 eV in r²SCAN.", "The relaxed crystal is itself among the listed phases, one from OQMD.", "No moments survive from a start with parallel spins.", "The band gap is direct, at Γ."]}, "run_times": {"relaxation_and_ground_state": ["The learned potential PET-MAD, first guess at the structure, which DFT may not use (14 atoms): 13 s on 4 vCPUs (AMD EPYC).", "r²SCAN single point (14 atoms, 48 k-points, spin-polarised): 16 s on 4 vCPUs (AMD EPYC).", "r²SCAN single point (14 atoms, 196 k-points): 8 s on 16 vCPUs (AMD EPYC).", "r²SCAN relaxation (14 atoms, 48 k-points, 6 steps): 7 s on 16 vCPUs (AMD EPYC).", "r²SCAN single point with band energies (14 atoms, 48 k-points, bands at 106 k-points): 10 s on 16 vCPUs (AMD EPYC).", "r²SCAN single point with band energies (14 atoms, 48 k-points, bands at 5 k-points): 8 s on 4 vCPUs (AMD EPYC).", "Together these used 9.1 vCPU-minutes."]}}